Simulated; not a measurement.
{"material": "amorphous C₅₃H₄₇ at 1.715 g/cm³", "family": "covalent amorphous films", "design": {"base": "C", "second": "H", "second_percent": 47, "third": null, "third_percent": 0, "fourth": null, "fourth_percent": 0, "packing": 74}, "nominal_atomic_percent": {"C": 53.0, "H": 47.0}, "method": "One cell of this glass, which learned potentials quenched from the melt and DFT then relaxed. One cell's values scatter about the glass's. Springs hindered gas molecules from forming while it was hot, and where there is Si they also hinder any O from bonding to C or H. The density is an input. So fast a quench leaves far more dangling bonds than a real film has, and the composition may really crystallise or unmix. VASP then calculated the cells in r²SCAN+rVV10 at one k-point, without spin. A cell counts as relaxed if no force is over 0.15 eV/Å. A learned potential proposes how the ions follow a strain or a field, and directions in which it slides are pinned. That can leave one cell's modulus a fifth too high. The moduli are Voigt's averages, an upper bound. Neighbours are counted within 0.4 Å of the sum of their covalent radii but not across four-membered rings, and their means are over the atoms other than hydrogen. The mean bond length averages each kind of bond's median, and leaves out bonds to hydrogen. The formation energy is from the elements' crystals and molecules, whose runs had their own cutoff and k-meshes, with no correction. The electrons' responses are plain r²SCAN's. The spectrum is of independent electrons on a finer mesh, with the empty bands raised by HSE06's shift. The index is at 633 nm, from ε∞ in a finite field, with that spectrum's dispersion. A defect's absorption can pull a cell's index below √ε∞.", "check_against_measurements": {"summary": "Against measurements on deposited films, at their measured densities, this method's mean error, and its root-mean-square error in a change, were: Young's modulus 15% high and 31% (9 cases, and 4 with no value); index 31% high and 76% (10 cases, and 7 with no value); dielectric constant κ 4% low and 23% (13 cases, and 1 with no value). Over amorphous materials of all sorts, they were 1% high and 2% for 50 bond lengths, and 1% high and 13% for 53 coordination numbers. The index did no better than predicting no change. No formation energy or thermal conductivity was compared.", "properties": {"Young's modulus": {"bar": "missed, with an error in a change of 31%, against a bar of 22% and 143% for predicting no change", "least_change_taken_as_resolved": "37%"}, "dielectric constant κ": {"bar": "missed, with an error in a change of 23%, against a bar of 15% and 40% for predicting no change", "least_change_taken_as_resolved": "27%"}, "mean bond length": {"bar": "missed, with an error in a change of 2.7% among films, against a bar of 2% and 22% for predicting no change", "least_change_taken_as_resolved": "4%"}, "mean coordination number": {"bar": "missed, with an error in a change of 13% (15% among films), against a bar of 10% and 69% for predicting no change", "least_change_taken_as_resolved": "17%"}}, "failed": {"refractive index": "an error in a change of 76%, against a bar of 3.5% and 18% for predicting no change"}}, "atoms_in_the_cell": {"C": 79, "H": 70}, "density_g_per_cm3": 1.715, "youngs_modulus_gpa": 82.259, "mean_coordination": 3.418, "mean_bond_length_angstrom": 1.476, "formation_energy_ev_per_atom": 0.081, "pressure_gpa": 6.682, "bulk_modulus_gpa": 74.483, "shear_modulus_gpa": 31.255, "failures": [], "structure_from_the_learned_potential": {"cubic_cell_side_angstrom": 9.957, "positions_angstrom": {"C": [[3.188, 9.206, 7.907], [5.971, 4.384, 9.503], [8.774, 9.889, 2.216], [5.312, 3.105, 3.101], [0.368, 6.074, 5.212], [4.779, 5.708, 3.437], [6.504, 6.676, 8.561], [9.363, 6.661, 2.215], [4.712, 6.287, 6.219], [4.499, 7.953, 1.805], [1.848, 7.831, 5.839], [0.278, 6.181, 8.886], [5.847, 1.196, 9.794], [5.409, 8.753, 2.69], [0.29, 3.852, 8.239], [8.591, 6.36, 3.459], [3.756, 2.099, 5.682], [0.566, 1.687, 9.738], [9.576, 3.637, 1.508], [6.54, 5.79, 9.769], [7.518, 8.473, 6.348], [0.13, 1.222, 3.909], [6.944, 8.128, 8.785], [2.994, 8.573, 5.567], [9.039, 0.148, 3.697], [4.691, 4.276, 2.926], [0.652, 4.413, 0.683], [7.218, 6.911, 6.154], [8.832, 6.461, 0.883], [0.068, 4.333, 6.916], [7.152, 5.974, 3.225], [1.467, 0.54, 9.578], [4.666, 4.253, 8.756], [4.677, 3.315, 7.637], [9.625, 7.028, 9.749], [3.449, 8.684, 4.242], [0.233, 2.357, 8.377], [5.11, 0.448, 8.746], [6.014, 6.118, 4.161], [5.877, 0.103, 7.498], [1.46, 7.682, 7.193], [3.537, 4.946, 8.97], [9.31, 5.448, 4.433], [1.023, 9.468, 8.852], [7.804, 0.518, 4.552], [9.1, 3.644, 6.076], [7.744, 5.681, 0.654], [4.342, 6.495, 2.182], [2.576, 8.336, 3.188], [5.061, 9.484, 6.392], [8.761, 2.025, 7.94], [2.293, 4.161, 3.05], [5.612, 9.274, 5.122], [7.087, 9.184, 5.039], [4.816, 8.985, 4.036], [7.31, 6.106, 7.431], [0.478, 5.608, 6.552], [5.962, 6.523, 5.433], [3.102, 8.642, 1.806], [1.149, 7.17, 4.808], [3.641, 5.67, 1.399], [3.767, 9.056, 6.639], [2.911, 0.654, 0.025], [0.801, 1.084, 5.254], [3.252, 6.009, 0.009], [6.285, 2.594, 4.038], [8.764, 4.272, 4.837], [3.656, 3.012, 6.83], [3.808, 0.095, 8.891], [6.883, 1.418, 3.78], [0.626, 7.24, 2.318], [8.359, 2.661, 6.672], [1.92, 8.689, 8.087], [0.787, 6.543, 7.571], [3.48, 4.318, 2.049], [6.832, 8.934, 7.566], [0.347, 4.767, 9.232], [3.124, 0.197, 1.498], [1.414, 7.598, 3.445]], "H": [[1.94, 3.131, 3.05], [0.104, 0.749, 6.02], [6.406, 3.153, 4.954], [8.411, 0.849, 1.751], [0.882, 1.169, 3.121], [9.448, 9.174, 4.106], [1.048, 2.365, 0.452], [3.176, 1.206, 5.871], [5.621, 9.695, 2.187], [9.705, 9.618, 1.721], [6.571, 1.875, 9.363], [2.611, 4.379, 4.067], [4.952, 2.333, 2.424], [8.189, 1.035, 5.423], [9.61, 2.198, 3.824], [7.556, 4.917, 1.38], [9.587, 1.381, 0.243], [5.89, 3.898, 0.524], [8.604, 7.326, 3.975], [5.457, 6.722, 8.302], [8.593, 0.939, 7.9], [6.832, 6.506, 2.334], [0.068, 2.797, 2.016], [5.64, 2.871, 7.413], [4.773, 1.794, 5.488], [5.831, 6.228, 0.529], [9.935, 9.44, 8.563], [2.201, 6.275, 9.886], [8.113, 2.368, 8.756], [6.64, 1.034, 2.799], [4.888, 8.013, 0.785], [9.78, 8.089, 9.712], [0.904, 5.32, 1.202], [4.529, 7.027, 6.978], [8.342, 6.04, 7.756], [1.067, 7.506, 1.373], [9.154, 4.257, 2.285], [1.594, 3.87, 0.656], [2.728, 4.761, 8.278], [6.997, 5.087, 7.197], [4.798, 5.325, 6.707], [3.353, 2.543, 4.776], [3.463, 3.505, 1.323], [7.995, 8.093, 9.089], [0.919, 1.945, 7.636], [7.105, 4.926, 2.933], [8.043, 6.585, 5.548], [8.06, 9.093, 2.008], [3.928, 5.813, 4.108], [2.68, 3.452, 7.005], [7.303, 8.459, 4.261], [6.374, 8.268, 2.783], [1.457, 4.812, 2.849], [6.421, 0.525, 0.487], [3.811, 6.25, 5.627], [8.758, 3.26, 0.898], [6.379, 1.007, 7.131], [3.776, 6.923, 9.665], [6.386, 8.583, 9.598], [4.036, 0.651, 1.878], [8.613, 8.51, 6.474], [1.233, 2.024, 5.581], [1.59, 0.345, 5.198], [2.509, 8.167, 1.036], [7.987, 3.839, 4.242], [6.733, 3.829, 8.953], [7.4, 2.407, 6.259], [2.32, 0.668, 2.063], [5.186, 1.78, 0.47], [3.126, 1.732, 0.036]]}}, "structure_relaxed_by_dft": {"cubic_cell_side_angstrom": 9.957, "positions_angstrom": {"C": [[3.198, 9.235, 7.89], [5.955, 4.396, 9.498], [8.79, 9.889, 2.238], [5.331, 3.114, 3.078], [0.398, 6.068, 5.213], [4.743, 5.71, 3.448], [6.525, 6.69, 8.542], [9.365, 6.635, 2.234], [4.686, 6.276, 6.256], [4.489, 7.954, 1.789], [1.876, 7.835, 5.844], [0.257, 6.197, 8.886], [5.863, 1.184, 9.802], [5.407, 8.756, 2.674], [0.286, 3.849, 8.242], [8.587, 6.372, 3.49], [3.769, 2.12, 5.638], [0.538, 1.667, 9.756], [9.522, 3.645, 1.505], [6.526, 5.809, 9.751], [7.54, 8.453, 6.328], [0.145, 1.239, 3.929], [7.058, 8.123, 8.779], [3.004, 8.606, 5.557], [9.063, 0.151, 3.721], [4.675, 4.277, 2.925], [0.611, 4.409, 0.684], [7.202, 6.896, 6.147], [8.82, 6.473, 0.901], [0.099, 4.303, 6.898], [7.136, 5.99, 3.257], [1.465, 0.533, 9.59], [4.651, 4.25, 8.745], [4.674, 3.312, 7.617], [9.593, 7.06, 9.769], [3.452, 8.724, 4.229], [0.222, 2.354, 8.394], [5.135, 0.414, 8.762], [5.977, 6.129, 4.176], [5.918, 0.089, 7.509], [1.491, 7.676, 7.196], [3.522, 4.951, 8.951], [9.32, 5.451, 4.445], [1.042, 9.442, 8.885], [7.82, 0.519, 4.564], [9.112, 3.632, 6.074], [7.721, 5.704, 0.657], [4.333, 6.489, 2.169], [2.569, 8.353, 3.177], [5.074, 9.525, 6.373], [8.748, 2.014, 7.95], [2.281, 4.132, 3.012], [5.619, 9.314, 5.111], [7.095, 9.182, 5.032], [4.81, 9.025, 4.015], [7.312, 6.093, 7.417], [0.515, 5.589, 6.555], [5.922, 6.524, 5.453], [3.093, 8.649, 1.793], [1.164, 7.177, 4.813], [3.635, 5.663, 1.38], [3.782, 9.108, 6.617], [2.915, 0.675, 0.02], [0.805, 1.101, 5.28], [3.243, 6.013, 9.948], [6.307, 2.604, 4.017], [8.766, 4.28, 4.848], [3.656, 3.017, 6.799], [3.823, 0.103, 8.891], [6.899, 1.417, 3.777], [0.639, 7.197, 2.328], [8.34, 2.669, 6.687], [1.95, 8.685, 8.09], [0.795, 6.536, 7.583], [3.479, 4.306, 2.024], [6.933, 8.951, 7.595], [0.311, 4.777, 9.225], [3.114, 0.208, 1.494], [1.421, 7.603, 3.448]], "H": [[1.902, 3.11, 2.964], [0.091, 0.771, 6.038], [6.424, 3.167, 4.936], [8.42, 0.855, 1.781], [0.903, 1.188, 3.14], [9.477, 9.179, 4.136], [0.993, 2.336, 0.501], [3.179, 1.223, 5.792], [5.644, 9.685, 2.156], [9.72, 9.613, 1.734], [6.525, 1.916, 9.349], [2.597, 4.3, 4.044], [4.972, 2.338, 2.4], [8.18, 1.041, 5.448], [9.615, 2.213, 3.835], [7.494, 4.97, 1.402], [9.552, 1.331, 0.232], [5.873, 3.923, 0.529], [8.618, 7.344, 3.997], [5.479, 6.801, 8.275], [8.61, 0.914, 7.88], [6.819, 6.503, 2.352], [9.95, 2.782, 1.998], [5.645, 2.871, 7.395], [4.793, 1.813, 5.468], [5.816, 6.256, 0.51], [9.953, 9.398, 8.588], [2.186, 6.278, 9.875], [8.084, 2.313, 8.775], [6.631, 1.007, 2.809], [4.884, 8.005, 0.764], [9.815, 8.112, 9.796], [0.88, 5.313, 1.202], [4.45, 7.052, 6.971], [8.347, 6.011, 7.733], [1.089, 7.408, 1.371], [9.114, 4.266, 2.293], [1.549, 3.856, 0.643], [2.706, 4.778, 8.258], [6.986, 5.067, 7.198], [4.833, 5.355, 6.804], [3.388, 2.583, 4.727], [3.489, 3.489, 1.294], [8.146, 7.958, 9.001], [0.914, 1.933, 7.657], [7.103, 4.934, 2.977], [7.997, 6.551, 5.519], [8.067, 9.093, 2.037], [3.889, 5.819, 4.117], [2.671, 3.451, 6.973], [7.283, 8.46, 4.239], [6.364, 8.252, 2.784], [1.463, 4.821, 2.838], [6.506, 0.541, 0.461], [3.783, 6.123, 5.671], [8.694, 3.291, 0.885], [6.403, 1.023, 7.178], [3.765, 6.932, 9.644], [6.585, 8.573, 9.656], [4.023, 0.661, 1.894], [8.639, 8.474, 6.429], [1.234, 2.044, 5.612], [1.583, 0.347, 5.235], [2.488, 8.183, 1.02], [7.949, 3.881, 4.28], [6.721, 3.835, 8.955], [7.362, 2.442, 6.296], [2.301, 0.673, 2.061], [5.184, 1.719, 0.508], [3.129, 1.757, 0.044]]}}, "run_times": ["melt and quenches on learned NEPs in LAMMPS, and an anneal on PET-MAD-S 1.6, 6 runs (149 atoms): 5,995 to 11,237 s each on 4 vCPUs (AMD EPYC, Intel Xeon).", "r²SCAN+rVV10 relaxation in VASP, 6 runs (149 atoms): 522 to 1,133 s each on 16 vCPUs (AMD EPYC, Intel Xeon).", "r²SCAN response to a field in VASP, with no result, 3 runs: 68 to 4,943 s each on 16 vCPUs (AMD EPYC).", "r²SCAN+rVV10 elastic constants in VASP, 6 runs (149 atoms): 645 to 2,030 s each on 16 vCPUs (AMD EPYC, Intel Xeon).", "HSE06 levels in VASP, 4 runs (149 atoms): 99 to 549 s each on 16 vCPUs (AMD EPYC).", "r²SCAN optical spectrum in VASP, 4 runs (149 atoms): 360 to 650 s each on 16 vCPUs (AMD EPYC).", "r²SCAN response to a field in VASP (149 atoms): 1,701 s on 16 vCPUs (AMD EPYC).", "r²SCAN+rVV10 force constants in VASP (149 atoms): 612 s on 16 vCPUs (AMD EPYC)."]}